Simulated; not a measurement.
{"title": "Ge in place of Si, by its depth in H-covered Si(111)", "sort": "surface segregation", "process": "epitaxy on Si from the vapour, or its doping, pretreatment or contamination", "equation": "Ge (deep) + Si (shallow) → Ge (shallow) + Si (deep)", "surface": "H-covered Si(111): unreconstructed. Each dangling bond bears H.", "series": [{"series": "surface segregation, as the face changes (dopant: Ge; crystal: Si; cover: H)", "what_changes": "the face", "here": "(111)"}, {"series": "surface segregation, as the dopant changes (crystal: Si; face: (111); cover: H)", "what_changes": "the dopant", "here": "Ge"}, {"series": "surface segregation, as the crystal changes (dopant: Ge; face: (111); cover: H)", "what_changes": "the crystal", "here": "Si"}], "method": {"slab": "The slab has 12 atomic layers, and was built at the bulk's r²SCAN+rVV10 lattice constants. Its lowest two layers are held, as is the underside's ending of H. The top's reconstruction and cover were chosen, and weren't tested against others. The dopant was relaxed from the lattice's sites. No other form, such as an interstitial, was searched for. For this record DFT relaxed all but the 27 held atoms of the slab's 126 (GeSi₁₀₇H₁₈), in a periodic cell of 11.53 by 11.53 Å at 120° (1.15 nm²) that is 32.5 Å high.", "dft": "Plane-wave PAW DFT in our DFT code, with a cutoff of 510 eV (around which the plane waves fade out), a 2×2 mesh of k-points shifted from Γ by 0.5 and 0.5 of a step, Gaussian smearing of 0.02 eV and a dipole correction. Structures were converged on r²SCAN+rVV10's own forces, to 0.03 eV/Å unless a doubt says otherwise, by our optimiser, in which a learned potential only chooses the next point. Each energy is then a single point with a search for lower electronic states, magnetic ones included. The values in HSE06-D3(BJ), rev-vdW-DF2 and RPBE are such single points on r²SCAN+rVV10's structures, and not those methods' own minima or saddles. RPBE has no dispersion term, so can put a state that dispersion binds, as it does a large adsorbed molecule, far too high.", "search": "Each slab was relaxed by DFT from the built lattice, with no search for rebuilt forms, so a lower form may exist."}, "known_errors": ["This sort of step missed our check against measurements. Against 6 measured segregation enthalpies on Si(001) and Ge(001), r²SCAN+rVV10 was off by 0.29 eV on average (53% of their mean size), and too low in 4. On the same structures the error was 0.30 eV (53%) in HSE06-D3(BJ), 0.26 eV (47%) in rev-vdW-DF2, 0.28 eV (51%) in RPBE. Of 9 differences over 0.3 eV between those cases, r²SCAN+rVV10 had the right sign in 8, and was off by 0.39 eV (72%) on average. The references are all one laboratory's, from growth that may not have reached equilibrium, and no compound was checked.", "On our structures, mostly of non-metals, VASP's single points repeated 133 of r²SCAN+rVV10's barriers to 0.008 eV on average (1% of their mean size), and 159 reaction energies to 0.012 eV (1%). A finer k-mesh moved such values by under 0.01 eV on average (under 1%), and by 0.17 eV at most.", "Segregation energies can depend more on the k-mesh than that average, where the dopant gives a carrier. A dopant can also give its carrier to the surface's own states, and its energy then needn't have levelled off by the deep reference's layer.", "Energies are electronic ones, extrapolated to no smearing, with no zero-point, thermal or entropy terms and no spin–orbit coupling. They hold for this slab and coverage, and the slab's size wasn't varied for this case."], "values": [{"quantity": "segregation energy to the top atomic layer", "definition": "The neutral slab's energy with the Ge atom there, less that with it in the eighth atomic layer, so it's negative where the shallower site is favoured. There is one Ge atom to 115 Å² of the face, so neither state is the dilute bulk's. In a covered site the Ge atom starts bonded to that site's H.", "eV": {"r²SCAN+rVV10": 0.12, "HSE06-D3(BJ)": 0.12, "rev-vdW-DF2": 0.11, "RPBE": 0.11}, "agreement": "The slab's 3 methods with dispersion agree on the sign, and span 0.01 eV, or 8% of r²SCAN+rVV10's value. RPBE, without dispersion, has the same sign as r²SCAN+rVV10."}, {"quantity": "segregation energy to the second atomic layer", "definition": "As for the value before, at this site.", "eV": {"r²SCAN+rVV10": 0.0, "HSE06-D3(BJ)": 0.01, "rev-vdW-DF2": 0.0, "RPBE": 0.0}, "agreement": "The slab's 3 methods with dispersion span 0.01 eV."}, {"quantity": "segregation energy to the third atomic layer", "definition": "As for the value before, at this site.", "eV": {"r²SCAN+rVV10": 0.0, "HSE06-D3(BJ)": 0.0, "rev-vdW-DF2": 0.0, "RPBE": 0.0}, "agreement": "The slab's 3 methods with dispersion span 0.00 eV."}, {"quantity": "segregation energy to the fourth atomic layer", "definition": "As for the value before, at this site.", "eV": {"r²SCAN+rVV10": 0.0, "HSE06-D3(BJ)": 0.0, "rev-vdW-DF2": 0.0, "RPBE": 0.0}, "agreement": "The slab's 3 methods with dispersion span 0.00 eV."}], "states": {"about": "All of these are r²SCAN+rVV10's, unless a key names another method. An atom's number is its place in the cell, and a bonded neighbour is any atom within about 1.3 times the sum of the covalent radii, which at a saddle can be a mere contact. Bader's charges are left out where their basins were doubtful, and on a slab with covalent bonds between like atoms, where their signs can mislead. Löwdin's are on another scale, and are too positive by the electrons that their orbitals miss, as their mean shows. A slab's gap and edges are those of the whole thin slab at its k-points, surface states and underside included, so they aren't the material's own. Those points omit Γ, so they can overstate even the slab's gap, and serve only to compare states. The dipole is the whole cell's, and is positive where its positive end is on top.", "each": [{"state": "Ge in the top atomic layer", "formula": "GeSi₁₀₇H₁₈", "forms_relaxed_by_dft": 1, "bonded_neighbours_Å": {"Ge5": "H125 1.54, Si18 2.38, Si14 2.38, Si17 2.38"}, "loewdin_charges_e": {"Ge5": 0.02, "mean of all atoms": 0.04}, "gap_eV": {"r²SCAN+rVV10": 1.09, "HSE06-D3(BJ)": 1.5}, "band_edges_from_the_vacuum_eV": {"r²SCAN+rVV10": {"highest_filled": -4.94, "lowest_empty": -3.85}, "HSE06-D3(BJ)": {"highest_filled": -5.16, "lowest_empty": -3.66}}, "dipole_e_Å": 0.0, "positions_Å": "Ge5 1.93 5.55 23.96; Si14 1.93 3.30 23.18; Si17 -0.02 6.67 23.18; Si18 3.87 6.67 23.18; H125 1.93 5.55 25.50"}, {"state": "Ge in the second atomic layer", "formula": "GeSi₁₀₇H₁₈", "forms_relaxed_by_dft": 1, "bonded_neighbours_Å": {"Ge14": "Si5 2.38, Si1 2.38, Si2 2.38, Si23 2.39"}, "loewdin_charges_e": {"Ge14": -0.09, "mean of all atoms": 0.04}, "gap_eV": {"r²SCAN+rVV10": 1.09, "HSE06-D3(BJ)": 1.5}, "band_edges_from_the_vacuum_eV": {"r²SCAN+rVV10": {"highest_filled": -4.94, "lowest_empty": -3.85}, "HSE06-D3(BJ)": {"highest_filled": -5.16, "lowest_empty": -3.66}}, "dipole_e_Å": 0.0, "positions_Å": "Si1 -0.02 2.20 23.96; Si2 3.88 2.20 23.96; Si5 1.93 5.58 23.96; Ge14 1.93 3.33 23.20; Si23 1.93 3.33 20.81"}, {"state": "Ge in the third atomic layer", "formula": "GeSi₁₀₇H₁₈", "forms_relaxed_by_dft": 1, "bonded_neighbours_Å": {"Ge23": "Si32 2.39, Si28 2.39, Si31 2.39, Si14 2.39"}, "loewdin_charges_e": {"Ge23": -0.08, "mean of all atoms": 0.04}, "gap_eV": {"r²SCAN+rVV10": 1.09, "HSE06-D3(BJ)": 1.5}, "band_edges_from_the_vacuum_eV": {"r²SCAN+rVV10": {"highest_filled": -4.94, "lowest_empty": -3.84}, "HSE06-D3(BJ)": {"highest_filled": -5.16, "lowest_empty": -3.66}}, "dipole_e_Å": 0.0, "positions_Å": "Si14 1.93 3.33 23.24; Ge23 1.93 3.33 20.85; Si28 1.93 1.08 20.04; Si31 -0.02 4.45 20.04; Si32 3.87 4.45 20.04"}, {"state": "Ge in the fourth atomic layer", "formula": "GeSi₁₀₇H₁₈", "forms_relaxed_by_dft": 1, "bonded_neighbours_Å": {"Ge31": "Si26 2.39, Si22 2.39, Si23 2.39, Si40 2.39"}, "loewdin_charges_e": {"Ge31": -0.08, "mean of all atoms": 0.04}, "gap_eV": {"r²SCAN+rVV10": 1.09, "HSE06-D3(BJ)": 1.5}, "band_edges_from_the_vacuum_eV": {"r²SCAN+rVV10": {"highest_filled": -4.94, "lowest_empty": -3.85}, "HSE06-D3(BJ)": {"highest_filled": -5.16, "lowest_empty": -3.66}}, "dipole_e_Å": 0.0, "positions_Å": "Si22 -1.94 3.31 20.85; Si23 1.95 3.31 20.85; Si26 0.00 6.68 20.85; Ge31 0.00 4.44 20.05; Si40 0.00 4.44 17.66"}, {"state": "Ge in the eighth atomic layer", "formula": "GeSi₁₀₇H₁₈", "forms_relaxed_by_dft": 1, "bonded_neighbours_Å": {"Ge68": "Si59 2.39, Si55 2.39, Si56 2.39, Si77 2.39"}, "loewdin_charges_e": {"Ge68": -0.08, "mean of all atoms": 0.04}, "gap_eV": {"r²SCAN+rVV10": 1.09, "HSE06-D3(BJ)": 1.5}, "band_edges_from_the_vacuum_eV": {"r²SCAN+rVV10": {"highest_filled": -4.93, "lowest_empty": -3.84}, "HSE06-D3(BJ)": {"highest_filled": -5.15, "lowest_empty": -3.65}}, "dipole_e_Å": 0.0, "positions_Å": "Si55 -0.02 2.20 14.57; Si56 3.87 2.20 14.57; Si59 1.92 5.58 14.57; Ge68 1.92 3.33 13.77; Si77 1.92 3.33 11.38"}]}, "run_times": ["r²SCAN+rVV10 relaxation in our DFT code, with the learned potential PET-MAD choosing the steps, 5 runs (126 atoms): 66 to 79 s each on 16 vCPUs (AMD EPYC).", "r²SCAN+rVV10 single point in our DFT code, with a search for lower electronic states, 5 runs (126 atoms): 132 to 194 s each on 16 vCPUs (AMD EPYC).", "rev-vdW-DF2 single point in our DFT code, with a search for lower electronic states, 5 runs (126 atoms): 79 to 144 s each on 16 vCPUs (AMD EPYC).", "RPBE single point in our DFT code, with a search for lower electronic states, 5 runs (126 atoms): 105 to 176 s each on 16 vCPUs (AMD EPYC, Intel Xeon).", "HSE06-D3(BJ) single point in our DFT code, with a search for lower electronic states, 5 runs (126 atoms): 16 to 24 s each on one H200."]}